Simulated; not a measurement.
{"step": "SiBr3CH3* → SiBr2CH3* + Br*", "face": "C49-TiSi₂(021)", "about": "Part of a network of reactions for the thermal atomic layer deposition of TiSi2 on itself. The slab was cut from the crystal at rev-vdW-DF2's lattice (a = 3.537, b = 13.585, c = 3.572 Å), and is 8.6 Å thick, with its lowest 56% of atoms held and Si outermost. In rev-vdW-DF2 it had the lowest surface energy, by only 0.1%, of 34 endings of 9 low-index faces that aren't polar, each in its smallest cell, at chemical potentials midway between those of the film's equilibria with its two neighbouring solids. In rev-vdW-DF2's tests of this slab with Cl, CO and an adatom, a finer k-mesh than the energies' moved an energy of adsorption by up to 0.010 eV (0.7%), a wider cell (where the site was the same) by 0.01 eV (0.8%), and more held layers by 0.04 eV (3.3%), where the percentages are of those energies' mean size. By rev-vdW-DF2's static energies this ending would take up more Si even at the film's Si-poor limit, so a lone fragment here binds to a face that would probably be partly covered. The solid TiSi2 of a cycle's reactions is the usual form, against which this one's static energy is -0.015 eV an atom in rev-vdW-DF2. The film is taken to be this form of the crystal, though it may grow in another, or be amorphous.", "method": "Plane-wave PAW DFT in our DFT code. rev-vdW-DF2 made the structures and vibrations, from starts that learned potentials proposed, and r²SCAN+rVV10, optB88-vdW and RPBE are single points on those structures. optB88-vdW is close kin to rev-vdW-DF2, so their agreement shows little, and RPBE has no dispersion, so it binds large fragments too weakly. A star marks what is adsorbed. Each fragment is alone in its cell on a clean face, where a film that grows is crowded and rough. Energies are electronic, with no zero-point energy unless they say so. The slab is Ti30Si60, with its lowest 50 atoms held, in a cell of 1.36 nm² by 27.5 Å, with a dipole correction. Its k-mesh is 2×2 shifted for structures and 3×3 for energies, which are extrapolated from a Gaussian smearing of 0.2 eV. Each energy had a search for lower electronic states. rev-vdW-DF2's also tested for a magnet, and the other methods have spin only where it found one. Wavenumbers are with the slab held still, so by the reduced mass the stretch of a bond to one of its atoms is too low, by up to about half where that atom is much the lighter. Reactants and products are each at their lowest found, and apart, from runs that aren't among those timed here. For a metal complex that any cycle doses, a whole silane, H2, O2, O3 and N2O, that is only among the forms in which it lands from the gas. Free molecules and solids were relaxed in rev-vdW-DF2 too, in cells and meshes of their own, and each method has one cutoff for them and the slab. Atoms count as bonded within 1.22 times the sum of their covalent radii plus 0.1 Å, and hollows of different stacking aren't told apart.", "search": "The learned potential PET-MAD began 18 scans and 40 guesses with the bonds half made, and refined the lowest, which it also tried at 24 other places. Another learned potential climbed from 32 copies of the lowest tops. DFT tried 4 of the lowest paths, and a lower one may exist. Moves between sites and conformers are taken to be faster than the step. One calculator jumped between all these structures, which is the likely cause of any warning on its trajectory's energy.", "known_errors": ["Against 15 barriers of small molecules on Ru, Rh, Ir and NiAl, derived from measurements (three are those of functionals that match molecular beams, one of them RPBE), the mean absolute error was 0.41 eV (46% of the mean size) in rev-vdW-DF2, 0.50 (55%) in r²SCAN+rVV10, 0.35 (39%) in optB88-vdW and 0.16 (18%) in RPBE. On average rev-vdW-DF2 put the 7 from the gas 0.56 eV (77%) too low, the 5 splittings on the surface 0.29 eV (31%) too low and the 3 recombinations 0.28 eV (22%) too high. In rev-vdW-DF2, 29 differences between them of over 0.2 eV (0.87 on average) were 58% off, and 86% had the right sign. So rev-vdW-DF2 missed our pass mark (0.2 eV and 25%, with differences under 50% off and 85% right in sign). RPBE met it. Trends between faces are barely tested. No measured case had a halogen, a precursor or a large ligand, or was on Mo or a silicide.", "A random 162 steps were searched again on PET-MAD alone, about three times as hard and from another seed. In rev-vdW-DF2 its top was over 0.1 eV lower (about 14% of a typical barrier) in 24, and that much higher in 11. Only 10 of the lower ones were converged saddles that lead to the products, and those were at most 0.5 eV lower.", "As a test of the program alone, VASP made r²SCAN+rVV10 single points on the same structures for 1099 steps of smaller fragments without spin. Its barriers differed from our DFT code's by a mean 0.004 eV (0.6% of their mean size), and by at most 0.03."], "outcome": "The top is a saddle that was converged on DFT's forces, with a negative curvature along its mode. DFT relaxations from its two sides gave the structures before and after it. Those could stop at 0.05 eV/Å, so either may be a shelf and no true minimum.", "top_above_the_reactants_eV": {"rev-vdW-DF2": 0.45, "r²SCAN+rVV10": 0.6, "optB88-vdW": 0.52, "RPBE": 0.85, "range": "0.40 eV, 66% of their mean size (0.15 eV without RPBE)"}, "top_above_the_free_molecule_eV": {"rev-vdW-DF2": 0.0, "r²SCAN+rVV10": 0.14, "optB88-vdW": -0.05, "RPBE": 1.05, "range": "1.10 eV, 355% of their mean size (0.19 eV without RPBE)", "signs": "differ"}, "reaction_energy_eV": {"rev-vdW-DF2": -1.26, "r²SCAN+rVV10": -1.37, "optB88-vdW": -1.18, "RPBE": -0.64, "range": "0.73 eV, 66% of their mean size (0.19 eV without RPBE)", "signs": "agree"}, "rates": {"about": "By transition-state theory, at kT/h over the highest in free energy of the top and the two sides, with no tunnelling, diffusion or count of equivalent paths. Where two fragments meet, a constant is per site, and is to be multiplied by both coverages. The adsorbate's atoms vibrate harmonically on a rigid slab, with imaginary modes and those under 50 cm⁻¹ raised to that, which understates the entropy of what is loosely bound.", "°C": [200, 300, 400], "forward": {"rev-vdW-DF2_zero_point_change_to_the_top_eV": -0.03, "rev-vdW-DF2_prefactor_over_the_top_at_300_°C_per_s": "2.4e+12", "log10_rate_constant_per_s": {"rev-vdW-DF2": [7.9, 8.7, 9.3], "r²SCAN+rVV10": [6.3, 7.4, 8.2], "optB88-vdW": [7.1, 8.1, 8.7], "RPBE": [3.6, 5.1, 6.2], "range": [4.3, 3.6, 3.1], "range_without_RPBE": [1.6, 1.3, 1.1]}}, "backward": {"rev-vdW-DF2_zero_point_change_to_the_top_eV": -0.02, "rev-vdW-DF2_prefactor_over_the_top_at_300_°C_per_s": "3.4e+12", "log10_rate_constant_per_s": {"rev-vdW-DF2": [-5.5, -2.3, -0.1], "r²SCAN+rVV10": [-8.3, -4.6, -2.0], "optB88-vdW": [-5.4, -2.3, -0.1], "RPBE": [-3.2, -0.4, 1.5], "range": [5.1, 4.2, 3.5], "range_without_RPBE": [2.9, 2.3, 1.9]}}, "from_the_gas": {"about": "Of an ideal gas that is trapped at every collision, and then either leaves or takes this step, on 15 sites a nm².", "collisions_per_site_and_s_at_10_Pa": [4800.0, 4400.0, 4000.0], "log10_chance_per_collision": {"rev-vdW-DF2": [-4.8, -4.7, -4.5], "r²SCAN+rVV10": [-6.3, -5.9, -5.6], "optB88-vdW": [-4.4, -4.3, -4.2], "RPBE": [-16.1, -14.0, -12.4], "range": [11.7, 9.7, 8.2], "range_without_RPBE": [1.9, 1.6, 1.4]}}}, "in_rev-vdW-DF2": {"apart": {"SiBr3CH3*": "no bond to the slab", "Br*": "Br to 1 Si and 1 Ti", "SiBr2CH3*": "Si to 1 Si"}, "along_the_path": {"before": {"eV_against_the_top_on_the_structures_mesh": -0.4, "parting_Si5–Br7_Å": 2.23, "bonded": "no bond to the slab"}, "top": {"eV_against_the_top_on_the_structures_mesh": 0.0, "parting_Si5–Br7_Å": 2.59, "bonded": "Br to 1 Si and 1 Ti"}, "after": {"eV_against_the_top_on_the_structures_mesh": -1.38, "parting_Si5–Br7_Å": 4.42, "bonded": "Si to 1 Si; Br to 1 Si and 1 Ti"}}, "at_the_top": {"bonds_to_the_slab_Å": {"Br7–Ti(s)": [2.65], "Br7–Si(s)": [2.75]}, "own_bonds_Å": {"C1–H2": 1.1, "C1–H3": 1.1, "C1–H4": 1.1, "C1–Si5": 1.88, "Si5–Br6": 2.27, "Si5–Br7": 2.59, "Si5–Br8": 2.27}, "bader_charge_e": -0.34, "bader_charges_e": {"C1": -0.71, "H2": 0.05, "H3": 0.03, "H4": 0.04, "Si5": 2.0, "Br6": -0.64, "Br7": -0.47, "Br8": -0.63}, "work_function_eV": {"clean": 4.95, "with_it": 5.14}, "d_band_centre_of_the_bonded_atoms_when_clean_eV": 1.01, "largest_move_of_a_slab_atom_Å": 0.21, "wavenumbers_cm-1": "70i 12 17 31 55 73 79 102 126 146 151 178 232 325 377 676 759 776 1214 1384 1388 2938 3023 3035", "structure_Å": "C1 0.00 0.00 3.22; H2 0.27 0.07 4.28; H3 0.83 0.37 2.60; H4 -0.20 -1.05 2.96; Si5 -1.55 1.01 2.91; Br6 -2.75 0.73 4.82; Br7 -3.56 0.11 1.54; Br8 -1.13 3.24 2.90; Ti(s) -3.31 0.93 -0.97; Si(s) -5.10 -1.08 -0.41"}}, "notes": ["SiBr3CH3* is taken as it lands from the gas, with no full bond from its Si to the slab. A form with one may be much lower, and may be the one in which it lands on another face.", "In RPBE the reactant lies above the free molecule at this structure, so that method's rates here mean little."], "run_times": ["a search for a fragment's poses with the learned potential PET-MAD (98 atoms): 704 s on 16 vCPUs (AMD EPYC).", "a search for a step's saddles with the learned potential PET-MAD (98 atoms): 1,434 s on 16 vCPUs (AMD EPYC).", "rev-vdW-DF2 search for a saddle and its ends in our DFT code, with the learned potential PET-MAD choosing the steps, 2 runs (98 atoms): 900 to 2,032 s each on 16 vCPUs (AMD EPYC, Intel Xeon).", "rev-vdW-DF2 relaxation of a slab in our DFT code (90 atoms): 52 s on 16 vCPUs (Intel Xeon).", "rev-vdW-DF2 single point on a slab in our DFT code, with a search for lower electronic states, 3 runs (90 to 98 atoms): 22 to 428 s each on 16 vCPUs (AMD EPYC, Intel Xeon).", "r²SCAN+rVV10 single point on a slab in our DFT code, with a search for lower electronic states, 2 runs (90 to 98 atoms): 124 to 259 s each on 16 vCPUs (AMD EPYC).", "optB88-vdW single point on a slab in our DFT code, with a search for lower electronic states, 2 runs (90 to 98 atoms): 68 to 335 s each on 16 vCPUs (Intel Xeon).", "RPBE single point on a slab in our DFT code, with a search for lower electronic states, 2 runs (90 to 98 atoms): 38 to 51 s each on 16 vCPUs (AMD EPYC).", "searches for saddles and their ends with a learned potential, and not DFT (98 atoms): 29 s on one shared H100.", "rev-vdW-DF2 force constants of an adsorbate by finite differences in our DFT code, 2 runs (98 atoms): 320 to 1,439 s each on 16 vCPUs (AMD EPYC, Intel Xeon)."]}